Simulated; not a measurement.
{"formula": "NaAg2UCl8", "space_group": "P-1", "property": "refractive index and optical absorption", "method": {"name": "r²SCAN+U by independent particles, moved to HSE06's gap, without excitons, local fields, phonons or spin–orbit coupling", "program": "dft", "known_error": "We have no test on magnets, and in our tests on 54 other crystals with direct gaps over 1.2 eV, it missed the refractive index measured below the gap by 3% on average."}, "notes": ["Spin–orbit coupling, which is left out, splits a partly filled f shell, and may change the gap and this spectrum markedly.", "The onsets share the error of HSE06's gap. We have no test on such magnets, and in our tests on four magnetic dioxides of actinides HSE06 missed the measured gap by 0.3 eV on average.", "Coordinates of k are in the reciprocal axes of the conventional cell.", "The remaining notes are on the crystal's structure and ground state.", "The ground state's moments on uranium are the spins alone, without the orbital moments that spin–orbit coupling brings. The real moments on uranium, and their order, may be quite different, or they may vanish.", "In our tests on UO₂, CeO₂ and CeF₃, the gap in r²SCAN+U was about 1 to 3 eV too narrow (against the measured gaps in Chen and Kaltsoyannis, J. Phys. Chem. C 126, 11426, 2022; Lukens et al., Chemical Science, 2023; and Itoh et al., Journal of Luminescence, 2009).", "With spin–orbit coupling a gap in r²SCAN+U is usually too narrow, so it needn't be nearer the real one than the gap without.", "r²SCAN+U can choose the wrong magnetic order, or give one to a crystal that really has none."], "caution": "Some of these results are doubtful; see the notes after them.", "values": {"refractive_index_at_long_wavelengths": 1.89, "electronic_permittivity": 3.59, "refractive_index_at_589_nm": 1.89, "refractive_index_at_589_nm_by_polarisation": {"at 56° from a": 1.59, "at 35° from b": 1.9, "at 36° from a": 2.16}, "birefringence_at_long_wavelengths": 0.121, "birefringence_at_589_nm": 0.564, "abbe_number": null, "onset_of_direct_absorption_at_1_per_μm_eV": 1.92, "onset_above_band_gap_eV": 0.01, "onset_of_direct_absorption_at_10_per_μm_eV": 2.95, "direct_absorption_at_589_nm_per_μm": 6.3, "efficiency_of_an_ideal_solar_cell_0.5_μm_thick_by_direct_absorption_percent": 23.0}, "structure": {"cell": {"a": 6.504, "b": 6.617, "c": 8.41, "alpha": 105.45, "beta": 90.85, "gamma": 101.64}, "sites": [["Na", "1a", 0, 0, 0], ["Ag", "2i", 0.4798, 0.6607, 0.1737], ["U", "1b", 0, 0, 0.5], ["Cl", "2i", 0.0916, 0.751, 0.2306], ["Cl", "2i", 0.1298, 0.7858, 0.6713], ["Cl", "2i", 0.3656, 0.2385, 0.5262], ["Cl", "2i", 0.3848, 0.2442, 0.0802]], "relaxed_in": "r²SCAN+U (U = 1 eV on uranium)", "starting_structure": "a calculated one from the Alexandria database"}, "ground_state": {"method": "r²SCAN+U", "program": "dft", "energy_above_hull_meV_per_atom": 53, "magnetic_order": "ferromagnetic", "kind_of_order_is_decided_in_this_method": false}, "notes_on_the_results": {"notes": ["Every transition is moved up by 1.07 eV, which makes the least direct gap 1.92 eV, as in HSE06. That is also its band gap, to within 0.02 eV.", "The transition across r²SCAN+U's least direct gap, at the zone-boundary point k = (0, 0, 0.5), is weak: its Kane energy 2|p|²/m is 0.05 eV, as a mean over polarisations. No transition at that point up to 3.0 eV higher has a mean Kane energy of 1 eV.", "Some polarisation reaches 1 per μm at 1.92 eV, and at 2.13 eV all of them do, a spread of 0.22 eV. The first polarisation lies at 50° from b and the last at 40° from c, 76° apart.", "Up to 9 eV, the mean ε₂, smoothed by 0.1 eV, has 5 peaks, of which the lowest in energy and the most prominent are 0.88 at 2.1 eV, 1.3 at 3.2 eV, 2.6 at 6.2 eV and 3.0 at 8.6 eV.", "Light of 589 nm lies above the direct gap, so the index there is the real part of a complex one, which we haven't tested and which can change fast with the wavelength. The mean index doesn't rise from 656 nm to 486, where it is 2.13 and 2.03, so it has no Abbe number.", "The mean indices, the absorption, its onsets and the efficiency are from n and k averaged over the three principal polarisations, whose permittivities are the eigenvalues of the complex tensor. The electronic permittivity is the mean of those eigenvalues in the static limit, and so needn't be the mean index squared. At 589 nm the three polarisations have indices of 1.61, 1.89 and 2.15, and coefficients 4πk/λ of 16, 1.3 and 1.4 per μm. The principal polarisations aren't all linear here, so their indices differ from those of linear ones, which give the birefringence. The onsets that are given for single polarisations are for linear ones, which needn't be these. Where the polarisations differ much, a real film or powder can be far from their mean, depending on its grains' size and orientation.", "Sunlight (AM1.5G) offers 16.6 mA/cm² above the band gap of 1.91 eV, of which a film 500 nm thick on a mirror, with no reflection at its front, absorbs 15.5. With only the radiative loss of a perfect absorber with that gap, a film's efficiency would be 23.0%. That is as uncertain as the absorption near the edge.", "The shift exceeds the gap that it corrects, so the strength of the absorption near the edge is uncertain. Where that absorption is strong, the index is uncertain too, even at long wavelengths. In a magnet one shift for all transitions is crude, and those within an ion's own shell, which colour many such crystals, are missing. With uranium, spin–orbit coupling could lower the edge by anything from almost nothing to about 1.2 eV, and no value from this spectrum is corrected for that. If p, d or f levels of uranium form a band edge, spin–orbit coupling mixes them, which can brighten a weak or forbidden transition, though not one that parity forbids, and can shrink the spread between polarisations. r²SCAN+U misplaces the f levels of uranium, so the transitions from or to them are unreliable.", "The remaining notes are on the crystal's structure and ground state.", "The magnetic order is undecided, since the lowest states are too close to rank with confidence."]}, "run_times": {"this_property": ["HSE06 single point with band energies, 2 runs (12 atoms, 24 k-points, bands at 6 k-points, spin-polarised): 5.8 to 8.4 min each on 16 vCPUs (Intel Xeon).", "PBEsol+U single point, 2 runs (12 atoms, 12 k-points, spin-polarised): 17 to 28 s each on 4 vCPUs (Intel Xeon).", "PBEsol+U search for the lowest filling of the orbitals (12 atoms, 12 k-points, spin-polarised, light settings): 2.9 min on 4 vCPUs (Intel Xeon).", "r²SCAN+U single point with independent-particle optics, 2 runs (12 atoms, 144 k-points, spin-polarised): 2.2 min (1 k-point for the optics, 32 empty bands) and 23 min (73 empty bands, k·p interpolation between the k-points) on 16 vCPUs (Intel Xeon).", "Together these used 11 vCPU-hours."]}}